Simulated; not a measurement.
{"title": "Bi in place of P, by its depth in InP(001)-2×4 with mixed dimers", "sort": "surface segregation", "process": "epitaxy on InP from the vapour, or its doping, pretreatment or contamination", "equation": "Bi (deep) + P (shallow) → Bi (shallow) + P (deep)", "surface": "InP(001)-2×4 with mixed dimers: one In–P dimer on a whole layer of paired In atoms. It is clean.", "series": [{"series": "surface segregation, as the dopant changes (its sublattice: anion sites; crystal: InP; face: (001)-2×4 with mixed dimers; cover: none)", "what_changes": "the dopant", "here": "Bi"}, {"series": "surface segregation, as the face changes (dopant: Bi; its sublattice: anion sites; crystal: InP; cover: none)", "what_changes": "the face", "here": "(001)-2×4 with mixed dimers"}], "method": {"slab": "The slab has 11 atomic layers, and was built at the bulk's r²SCAN+rVV10 lattice constants. Its lowest two layers are held, as is the underside's ending of H on three dangling bonds in four. The top's reconstruction and cover were chosen, and weren't tested against others. The dopant was relaxed from the lattice's sites. No other form, such as an interstitial, was searched for. For this record DFT relaxed all but the 56 held atoms of the slab's 188 (BiIn₈₂P₈₁H₂₄), in a periodic cell of 16.65 by 16.65 Å at 90° (2.77 nm²) that is 27.5 Å high.", "dft": "Plane-wave PAW DFT in our DFT code, with a cutoff of 510 eV (around which the plane waves fade out), the single k-point (0.25, 0.25), Gaussian smearing of 0.02 eV and a dipole correction. Structures were converged on r²SCAN+rVV10's own forces, to 0.03 eV/Å unless a doubt says otherwise, by our optimiser, in which a learned potential only chooses the next point. Each energy is then a single point with a search for lower electronic states, magnetic ones included. The values in HSE06-D3(BJ), rev-vdW-DF2, RPBE and ωB97M-V are such single points on r²SCAN+rVV10's structures, and not those methods' own minima or saddles. RPBE has no dispersion term, so can put a state that dispersion binds, as it does a large adsorbed molecule, far too high.", "search": "Each slab was relaxed by DFT from the built lattice, with no search for rebuilt forms, so a lower form may exist."}, "known_errors": ["This sort of step missed our check against measurements. Against 6 measured segregation enthalpies on Si(001) and Ge(001), r²SCAN+rVV10 was off by 0.29 eV on average (53% of their mean size), and too low in 4. On the same structures the error was 0.30 eV (53%) in HSE06-D3(BJ), 0.26 eV (47%) in rev-vdW-DF2, 0.28 eV (51%) in RPBE. Of 9 differences over 0.3 eV between those cases, r²SCAN+rVV10 had the right sign in 8, and was off by 0.39 eV (72%) on average. The references are all one laboratory's, from growth that may not have reached equilibrium, and no compound was checked.", "On our structures, mostly of non-metals, VASP's single points repeated 133 of r²SCAN+rVV10's barriers to 0.008 eV on average (1% of their mean size), and 159 reaction energies to 0.012 eV (1%). A finer k-mesh moved such values by under 0.01 eV on average (under 1%), and by 0.17 eV at most.", "Segregation energies can depend more on the k-mesh than that average, where the dopant gives a carrier. A dopant can also give its carrier to the surface's own states, and its energy then needn't have levelled off by the deep reference's layer.", "Energies are electronic ones, extrapolated to no smearing, with no zero-point, thermal or entropy terms and no spin–orbit coupling. They hold for this slab and coverage, and the slab's size wasn't varied for this case."], "values": [{"quantity": "segregation energy to the top atomic layer", "definition": "The neutral slab's energy with the Bi atom there, less that with it in the seventh atomic layer, so it's negative where the shallower site is favoured. There is one Bi atom to 277 Å² of the face, so neither state is the dilute bulk's. Where a layer has several such sites, the lowest counts.", "eV": {"r²SCAN+rVV10": -1.26, "HSE06-D3(BJ)": -1.17, "rev-vdW-DF2": -1.24, "RPBE": -1.33, "ωB97M-V": -1.22}, "agreement": "The slab's 4 methods with dispersion agree on the sign, and span 0.09 eV, or 7% of r²SCAN+rVV10's value. RPBE, without dispersion, has the same sign as r²SCAN+rVV10."}, {"quantity": "segregation energy to the third atomic layer", "definition": "As for the value before, at this site.", "eV": {"r²SCAN+rVV10": -0.62, "HSE06-D3(BJ)": -0.59, "rev-vdW-DF2": -0.59, "RPBE": -0.57, "ωB97M-V": -0.6}, "agreement": "The slab's 4 methods with dispersion agree on the sign, and span 0.03 eV, or 5% of r²SCAN+rVV10's value. RPBE, without dispersion, has the same sign as r²SCAN+rVV10."}, {"quantity": "segregation energy to the fifth atomic layer", "definition": "As for the value before, at this site.", "eV": {"r²SCAN+rVV10": -0.18, "HSE06-D3(BJ)": -0.18, "rev-vdW-DF2": -0.15, "RPBE": -0.14, "ωB97M-V": -0.17}, "agreement": "The slab's 4 methods with dispersion agree on the sign, and span 0.03 eV, or 17% of r²SCAN+rVV10's value. RPBE, without dispersion, has the same sign as r²SCAN+rVV10."}], "states": {"about": "All of these are r²SCAN+rVV10's, unless a key names another method. An atom's number is its place in the cell, and a bonded neighbour is any atom within about 1.3 times the sum of the covalent radii, which at a saddle can be a mere contact. A slab's gap and edges are those of the whole thin slab at its k-points, surface states and underside included, so they aren't the material's own. Those points omit Γ, so they can overstate even the slab's gap, and serve only to compare states. The dipole is the whole cell's, and is positive where its positive end is on top.", "each": [{"state": "Bi in the top atomic layer", "formula": "BiIn₈₂P₈₁H₂₄", "forms_relaxed_by_dft": 1, "bonded_neighbours_Å": {"Bi3": "In14 2.92, In15 2.92, In2 2.93"}, "bader_charges_e": {"Bi3": -0.28}, "gap_eV": {"r²SCAN+rVV10": 1.44, "HSE06-D3(BJ)": 1.75}, "band_edges_from_the_vacuum_eV": {"r²SCAN+rVV10": {"highest_filled": -4.63, "lowest_empty": -3.19}, "HSE06-D3(BJ)": {"highest_filled": -4.71, "lowest_empty": -2.97}}, "dipole_e_Å": 0.41, "positions_Å": "In2 8.39 7.30 21.49; Bi3 8.39 10.14 22.19; In14 6.34 10.36 20.13; In15 10.44 10.36 20.13"}, {"state": "Bi in the third atomic layer", "formula": "BiIn₈₂P₈₁H₂₄", "forms_relaxed_by_dft": 4, "bonded_neighbours_Å": {"Bi25": "In9 2.86, In41 2.89, In5 2.95, In42 2.99"}, "bader_charges_e": {"Bi25": -0.48}, "gap_eV": {"r²SCAN+rVV10": 1.41, "HSE06-D3(BJ)": 1.7}, "band_edges_from_the_vacuum_eV": {"r²SCAN+rVV10": {"highest_filled": -4.67, "lowest_empty": -3.26}, "HSE06-D3(BJ)": {"highest_filled": -4.74, "lowest_empty": -3.04}}, "dipole_e_Å": 0.28, "positions_Å": "In5 3.63 1.77 20.21; In9 3.32 6.46 19.99; Bi25 1.94 4.03 19.36; In41 -0.10 4.14 17.31; In42 4.18 4.13 17.39"}, {"state": "Bi in the fifth atomic layer", "formula": "BiIn₈₂P₈₁H₂₄", "forms_relaxed_by_dft": 3, "bonded_neighbours_Å": {"Bi57": "In73 2.82, In76 2.83, In45 2.83, In41 2.83"}, "bader_charges_e": {"Bi57": -0.51}, "gap_eV": {"r²SCAN+rVV10": 1.44, "HSE06-D3(BJ)": 1.73}, "band_edges_from_the_vacuum_eV": {"r²SCAN+rVV10": {"highest_filled": -4.67, "lowest_empty": -3.23}, "HSE06-D3(BJ)": {"highest_filled": -4.74, "lowest_empty": -3.01}}, "dipole_e_Å": 0.3, "positions_Å": "In41 0.07 3.91 17.65; In45 0.06 8.57 17.59; Bi57 0.07 6.22 16.01; In73 2.25 6.24 14.23; In76 -2.12 6.21 14.23"}, {"state": "Bi in the seventh atomic layer", "formula": "BiIn₈₂P₈₁H₂₄", "forms_relaxed_by_dft": 2, "bonded_neighbours_Å": {"Bi93": "In109 2.80, In77 2.80, In110 2.81, In73 2.81"}, "bader_charges_e": {"Bi93": -0.53}, "gap_eV": {"r²SCAN+rVV10": 1.41, "HSE06-D3(BJ)": 1.71}, "band_edges_from_the_vacuum_eV": {"r²SCAN+rVV10": {"highest_filled": -4.68, "lowest_empty": -3.26}, "HSE06-D3(BJ)": {"highest_filled": -4.75, "lowest_empty": -3.04}}, "dipole_e_Å": 0.29, "positions_Å": "In73 2.08 6.03 14.53; In77 2.09 10.61 14.49; Bi93 2.11 8.31 12.89; In109 -0.13 8.32 11.21; In110 4.42 8.33 11.30"}]}, "run_times": ["r²SCAN+rVV10 relaxation in our DFT code, with the learned potential PET-MAD choosing the steps, 10 runs (188 atoms): 289 to 1,447 s each on 16 vCPUs (AMD EPYC, Intel Xeon).", "r²SCAN+rVV10 single point in our DFT code, with a search for lower electronic states, 10 runs (188 atoms): 317 to 1,056 s each on 16 vCPUs (AMD EPYC, Intel Xeon).", "rev-vdW-DF2 single point in our DFT code, with a search for lower electronic states, 4 runs (188 atoms): 205 to 412 s each on 16 vCPUs (AMD EPYC, Intel Xeon).", "RPBE single point in our DFT code, with a search for lower electronic states, 4 runs (188 atoms): 210 to 591 s each on 16 vCPUs (AMD EPYC, Intel Xeon).", "HSE06-D3(BJ) single point in our DFT code, with a search for lower electronic states, 4 runs (188 atoms): 969 to 3,234 s each on 32 vCPUs (AMD EPYC, Intel Xeon).", "ωB97M-V single point in our DFT code, with a search for lower electronic states, 4 runs (188 atoms): 3,666 to 7,252 s each on 32 vCPUs (AMD EPYC, Intel Xeon)."]}